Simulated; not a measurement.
{"formula": "ScTi3N4", "space_group": "Cmmm", "property": "Bader charges", "method": {"name": "r²SCAN, with Bader's analysis of the density", "program": "our DFT code", "known_error": "In our tests on over 100 crystals, our DFT code's and VASP's mean charges of an element differed by 0.01 e in the median, and by about 0.3 e at most, in perchlorates, where our DFT code's match a calculation with all the electrons."}, "notes": ["A Bader charge is not an oxidation state: in a salt it's usually smaller, and in an alloy it also counts how the atoms share the space.", "Our own script averages the atoms' charges, and gives any maximum of the density on a bond between two like atoms of a non-metal or metalloid to those atoms.", "Electrons between the atoms, as in an electride, count as an atom's unless the density has a maximum there."], "structure": {"cell": {"a": 6.077, "b": 8.579, "c": 3.031}, "sites": [["Sc", "2a", 0, 0, 0], ["Ti", "2b", 0.5, 0, 0], ["Ti", "4f", 0.25, 0.25, 0.5], ["N", "4h", 0.2587, 0, 0.5], ["N", "4i", 0, 0.2541, 0]], "relaxed_in": "r²SCAN", "starting_structure": "a calculated one from the Alexandria database"}, "values": {"mean_charges_e": {"Sc": 1.78, "Ti": 1.86, "N": -1.84}, "mean_basin_volumes_Å3": {"Sc": 8.2, "Ti": 7.9, "N": 11.8}}, "ground_state": {"method": "r²SCAN", "program": "our DFT code", "energy_above_hull_meV_per_atom": 11, "magnetic_order": "none"}, "run_times": {"this_property": ["Our DFT code, r²SCAN single point with Bader charges (8 atoms, 1,024 k-points): 19 s on 4 vCPUs (AMD EPYC)."]}}